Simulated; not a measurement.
{"formula": "Ca4BiAsO", "space_group": "I4mm", "property": "band gap", "method": {"name": "HSE06, without phonons or spin–orbit coupling, but for the values that name the coupling", "program": "dft", "known_error": "In our tests on 56 compounds of Tl, Pb or Bi, HSE06 without spin–orbit coupling missed the measured gap by 0.5 eV on average, and was usually too wide."}, "notes": ["The change that spin–orbit coupling makes to the gap is from HSE06 made self-consistent with it.", "In our tests on 16 gaps under 4 eV, HSE06 with the coupling was 0.2 eV narrower than measured on average, and it can be 1 eV narrower in an ionic crystal.", "Coordinates of k are in the reciprocal axes of the conventional cell."], "structure": {"cell": {"a": 4.613, "c": 16.346}, "sites": [["Ca", "2a", 0, 0, 0], ["Ca", "2a", 0, 0, 0.348], ["Ca", "4b", 0, 0.5, 0.1556], ["Bi", "2a", 0, 0, 0.8023], ["As", "2a", 0, 0, 0.5283], ["O", "2a", 0, 0, 0.142]], "relaxed_in": "r²SCAN", "starting_structure": "a calculated one from the Open Quantum Materials Database"}, "values": {"band_gap_eV": 1.74, "gap_type": "indirect", "valence_top_at": "Γ", "conduction_bottom_at": "zone-boundary point k = (0, 0, 1)", "least_direct_gap_eV": 1.94, "least_direct_gap_at": "zone-boundary point k = (0, 0, 1)", "band_gap_with_spin_orbit_eV": 1.29, "least_direct_gap_with_spin_orbit_eV": 1.45}, "ground_state": {"method": "r²SCAN", "program": "dft", "energy_above_hull_meV_per_atom": 2, "band_gap_eV": 1.45, "band_gap_with_spin_orbit_eV": 1.05, "magnetic_order": "none"}, "run_times": {"this_property": ["HSE06 single point with band energies, 2 runs (7 atoms): 8 s (25 k-points, bands at 1 k-point) and 43 s (147 k-points, bands at 3 k-points) on 16 vCPUs (AMD EPYC).", "HSE06+SOC single point with band energies (7 atoms, 25 k-points, bands at 1 k-point): 57 s on 16 vCPUs (AMD EPYC).", "Together these used 29 vCPU-minutes."]}}